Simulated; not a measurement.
{"formula": "Tl2CdSiTe4", "space_group": "I-42m", "property": "refractive index and optical absorption", "method": {"name": "r²SCAN+rVV10 by independent particles, moved to HSE06's gap, without excitons, local fields, phonons or spin–orbit coupling", "program": "dft", "known_error": "In our tests on 54 crystals with direct gaps over 1.2 eV, it missed the refractive index measured below the gap by 3% on average, while Abbe numbers were about a quarter too high, and absorption near the edge was often only half the measured."}, "notes": ["If p, d or f levels of Tl and Te form a band edge, spin–orbit coupling mixes them, which can brighten a weak or forbidden transition, though not one that parity forbids, and can shrink the spread between polarisations.", "The onsets share the error of HSE06's gap. In our tests on 56 compounds of Tl, Pb or Bi, HSE06 without spin–orbit coupling missed the measured gap by 0.5 eV on average, and was usually too wide.", "Coordinates of k are in the reciprocal axes of the conventional cell.", "The remaining notes are on the crystal's structure and ground state.", "Without spin–orbit coupling, a narrow gap in r²SCAN+rVV10 of a compound of Sb, Te, Hg or Tl can be too wide as well as too narrow.", "With spin–orbit coupling a gap in r²SCAN+rVV10 is usually too narrow, so it needn't be nearer the real one than the gap without."], "caution": "Some of these results are doubtful; see the notes after them.", "structure": {"cell": {"a": 8.445, "c": 7.063}, "sites": [["Tl", "4c", 0, 0.5, 0], ["Cd", "2a", 0, 0, 0], ["Si", "2b", 0, 0, 0.5], ["Te", "8i", 0.1701, 0.1701, 0.2828]], "relaxed_in": "r²SCAN+rVV10", "starting_structure": "a calculated one, made by putting other elements into a structure from the Materials Project or the Crystallography Open Database and relaxing it with the learned potential PET-OMat"}, "values": {"refractive_index_at_long_wavelengths": 3.27, "electronic_permittivity": 10.7, "refractive_index_at_589_nm": 3.93, "refractive_index_at_589_nm_by_polarisation": {"across c": 3.83, "along c": 4.14}, "birefringence_at_long_wavelengths": 0.073, "birefringence_at_589_nm": 0.304, "abbe_number": null, "onset_of_direct_absorption_at_1_per_μm_eV": 1.61, "onset_above_band_gap_eV": 0.55, "onset_of_direct_absorption_at_10_per_μm_eV": 2.02, "direct_absorption_at_589_nm_per_μm": 11, "efficiency_of_an_ideal_solar_cell_0.5_μm_thick_by_direct_absorption_percent": 18.6}, "ground_state": {"method": "r²SCAN+rVV10", "program": "dft", "energy_above_hull_meV_per_atom": 0, "magnetic_order": "none"}, "notes_on_the_results": {"notes": ["Every transition is moved up by 0.16 eV, which makes the least direct gap 1.07 eV, as in HSE06. That is also its band gap, to within 0.02 eV.", "The transition across r²SCAN+rVV10's least direct gap, at a point near k = (1, 0, 0.1), is forbidden or nearly so: its Kane energy 2|p|²/m is under 0.01 eV. The first transition at that point whose mean Kane energy is 1 eV or more lies 0.61 eV higher.", "Direct absorption that is under 1 per μm, but can still matter in a thick piece, begins at the least direct gap of 1.07 eV.", "Some polarisation reaches 1 per μm at 1.59 eV, and at 1.86 eV all of them do, a spread of 0.27 eV. By axis, it is first reached at 1.59 eV across c and 1.86 eV along c.", "Up to 8 eV, the mean ε₂, smoothed by 0.1 eV, has a peak of 18 at 4.0 eV.", "Light of 589 nm lies above the direct gap, so the index there is the real part of a complex one, which we haven't tested and which can change fast with the wavelength. The mean index rises by 0.0778 from 656 to 486 nm, for an Abbe number of 37.7, which doesn't count, since the crystal absorbs at or near those wavelengths.", "Sunlight (AM1.5G) offers 45.2 mA/cm² above the band gap of 1.06 eV, of which a film 500 nm thick on a mirror, with no reflection at its front, absorbs 26.7. With only the radiative loss of a perfect absorber with that gap, a film's efficiency would be 18.6%.", "Spin–orbit coupling, which is left out, narrows the least direct gap by 0.23 eV, and may move the onsets by as much."]}, "run_times": {"this_property": ["HSE06 single point with band energies (8 atoms, 4×4×4 k-mesh, bands at 6 k-points): 25 s on 16 vCPUs (AMD EPYC).", "r²SCAN+rVV10 single point with independent-particle optics (8 atoms, 5×5×5 k-mesh, 102 bands, k·p interpolation between the k-points): 68 s on 4 vCPUs (Intel Xeon).", "r²SCAN+rVV10 single point with independent-particle optics (8 atoms, 5×5×5 k-mesh, 1 k-point for the optics, 14 empty bands): 25 s on 4 vCPUs (AMD EPYC).", "Together these used 13 vCPU-minutes."]}}